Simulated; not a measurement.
{"formula": "Ni3TeO6", "space_group": "R3", "property": "relaxed structure and ground state", "method": {"name": "r²SCAN0", "program": "dft", "in_general": "The crystal is relaxed with density functional theory in a plane-wave PAW code, using r²SCAN0, a hybrid of r²SCAN with a quarter of exact exchange, with spin. DFT starts from a learned potential's guess (PET-MAD or PET-OMat) where that lies near the starting structure, and from the starting structure too where the guess goes far. A few collinear magnetic orders are tried wherever a moment survives, and the relaxation keeps the starting symmetry unless such an order lowers it. All this is at 0 K, for perfectly ordered crystals, without zero-point energy, spin–orbit coupling, a Hubbard U or long-range dispersion forces. Here r²SCAN relaxes each crystal first and searches its magnetic orders. r²SCAN0 then relaxes it again on a coarser k-mesh, and its energy is corrected to the usual mesh by the change that r²SCAN shows between the two. In HSE06, where we tested it, that leaves an error of about 2 meV per atom in an insulator, and up to 20 in a metal. Where both functionals give a crystal no moments and a gap of over 0.15 eV, and r²SCAN shows that the coarser mesh displaces its structure, that is corrected in the same way.", "caveats": ["Elemental Ni's magnetic order and energy are in doubt, since its d orbitals have several states. In our tests in HSE06, a ferromagnet of lower symmetry lay 0.05 eV per atom below the cubic one that was compared."]}, "notes": ["Elemental Ni's magnetic order and energy are in doubt, since its d orbitals have several states. In our tests in HSE06, a ferromagnet of lower symmetry lay 0.05 eV per atom below the cubic one that was compared."], "structure": {"cell": {"a": 5.077, "c": 13.715}, "sites": [["Ni", "3a", 0, 0, 0], ["Ni", "3a", 0, 0, 0.2026], ["Ni", "3a", 0, 0, 0.4932], ["Te", "3a", 0, 0, 0.6939], ["O", "9b", 0.0307, 0.6942, 0.7639], ["O", "9b", 0.0427, 0.3714, 0.2704]], "relaxed_in": "r²SCAN0", "starting_structure": "a measured one from the Crystallography Open Database", "before_relaxation": {"space_group": "R3", "cell": {"a": 5.109, "c": 13.767}, "sites": [["Ni", "3a", 0, 0, 0], ["Ni", "3a", 0, 0, 0.2017], ["Ni", "3a", 0, 0, 0.4939], ["Te", "3a", 0, 0, 0.6958], ["O", "9b", 0.032, 0.6917, 0.7659], ["O", "9b", 0.04, 0.3702, 0.2718]]}}, "values": {"volume_Å3_per_atom": 10.21, "density_g_per_cm3": 6.5, "formation_energy_eV_per_atom": -1.608, "band_gap_eV": 5.01, "least_direct_gap_eV": 5.08, "magnetic_order": "antiferromagnetic", "net_spin_moment_μB_per_formula_unit": 0.0, "largest_atomic_spin_moment_μB": 1.75}, "measured": ["Measured at 292 K: a = 5.109 Å and c = 13.767 Å (Becker and Berger, Acta Crystallographica E, 2006; COD 2211031). The relaxed volume is 1.6% smaller. In the measured cell, the relaxed fractional coordinates put every atom within 0.03 Å of its measured place."], "notes_on_the_results": {"notes": ["Relaxed Ni₃TeO₆: space group R3, 10 atoms in the primitive cell, 10.21 Å³ per atom, 6.50 g/cm³", "Neighbours: Ni1 has 6 O (3 at 2.02 and 3 at 2.09 Å) [NiO₆ octahedron, angles 80 to 103°]. Ni2 has 6 O (3 at 2.01 and 3 at 2.16 Å) [NiO₆ octahedron, angles 80 to 100°]. Ni3 has 6 O (3 at 2.03 and 3 at 2.12 Å) [NiO₆ octahedron, angles 75 to 103°]. Te has 6 O (3 at 1.90 and 3 at 1.93 Å) [TeO₆ octahedron, angles 83 to 97°]. O1 has 1 Te at 1.90 Å and 3 Ni (1 at 2.03, 1 at 2.09 and 1 at 2.16 Å). O2 has 1 Te at 1.93 Å and 3 Ni (1 at 2.01, 1 at 2.02 and 1 at 2.12 Å). The shortest Ni–Ni distance is 2.78 Å.", "Formation energy: −1.608 eV per atom, from fcc Ni (space group Fm-3m, antiferromagnetic in the lowest state that our search found in r²SCAN0, unlike the real metal), trigonal Te (space group P3_121) and O₂ molecules.", "Magnetism: undecided, since the lowest states are too close to rank with confidence. One has a net moment of 2.0 μB per formula unit, and the results here are for another, which is antiferromagnetic, with no net moment. That doubt is from r²SCAN's search. Spins are parallel out to 2.99 Å, and opposed in all of the Ni1–Ni2 pairs at 3.44 Å and in none of the Ni1–Ni3 pairs at 3.66 Å. The spins form (001) layers 2.1 to 2.5 Å apart, two up and two down. The moments within atomic spheres, whose radii are about 0.4 of each atom's shortest bond and so grow with it, are Ni1 ±1.73, Ni2 ±1.75, Ni3 ±1.74, O1 ±0.09, O2 ±0.03 μB. r²SCAN searched the magnetic orders from 17 collinear starts, and its best with opposed spins was then relaxed in r²SCAN0, as were parallel spins. In r²SCAN0 it lies 4.0 meV per Ni below them. In r²SCAN itself, the best order with opposed spins lies 17.8 meV per Ni below parallel spins.", "r²SCAN had relaxed the crystal to 10.34 Å³ per atom.", "Band gap (r²SCAN0): 5.01 eV, indirect. The least direct gap is 5.08 eV. That is in the zone of the magnetic cell, which is twice as large as the crystal's primitive cell and folds its bands. On this structure r²SCAN's gap is 2.14 eV, and its least direct gap is 2.21 eV."]}, "run_times": {"this_calculation": ["r²SCAN single point, 24 runs: from 4 s (10 atoms, 4×4×4 k-mesh, light settings) to 2.6 min (20 atoms, 256 k-points, spin-polarised) on 4 vCPUs, summing to 8.5 min.", "r²SCAN single point, 2 runs (spin-polarised): 6 s (10 atoms, 432 k-points) and 17 s (20 atoms, 242 k-points) on 16 vCPUs (AMD EPYC).", "r²SCAN relaxation, 3 runs (spin-polarised): from 10 s (10 atoms, 98 k-points, 5 steps) to 34 s (20 atoms, 49 k-points, 5 steps) on 4 vCPUs, summing to 67 s.", "r²SCAN0 single point, 2 runs (spin-polarised): 22 s (10 atoms, 4×4×4 k-mesh) and 36 s (20 atoms, 32 k-points) on 16 vCPUs (AMD EPYC).", "PBEsol+U single point, 2 runs (spin-polarised): 4 s (10 atoms, 3×3×3 k-mesh) and 20 s (20 atoms, 16 k-points) on 4 vCPUs (AMD EPYC).", "r²SCAN0 single point, 2 runs (spin-polarised): 46 s (10 atoms, 4×4×4 k-mesh) and 3.0 min (20 atoms, 32 k-points) on 16 vCPUs (AMD EPYC).", "r²SCAN0 relaxation, 2 runs (spin-polarised): 81 s (20 atoms, 32 k-points, 5 steps) and 87 s (10 atoms, 4×4×4 k-mesh, 6 steps) on 16 vCPUs (AMD EPYC).", "r²SCAN single point with band energies, 3 runs (20 atoms, 242 k-points, spin-polarised): from 16 s (bands at 18 k-points) to 21 s (bands at 15 k-points) on 16 vCPUs (AMD EPYC), summing to 56 s.", "r²SCAN0 single point with band energies (20 atoms, 32 k-points, bands at 3 k-points, spin-polarised): 66 s on 16 vCPUs (AMD EPYC).", "Together these used 3.3 vCPU-hours."]}}